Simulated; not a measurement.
{"formula": "CsBiBeCl6", "space_group": "P3", "property": "band gap", "method": {"name": "HSE06, without phonons or spin–orbit coupling, but for the values that name the coupling", "program": "dft", "known_error": "In our tests on 56 compounds of Tl, Pb or Bi, HSE06 without spin–orbit coupling missed the measured gap by 0.5 eV on average, and was usually too wide."}, "notes": ["HSE06's band edges were sought on its k-mesh, at points where the ground state's bands lie at or near their edges, and where its own levels pointed to a narrower gap. So a place that symmetry doesn't fix is usually taken from those bands, and is only rough.", "The change that spin–orbit coupling makes to the gap is from HSE06 made self-consistent with it.", "In our tests on 16 gaps under 4 eV, HSE06 with the coupling was 0.2 eV narrower than measured on average, and it can be 1 eV narrower in an ionic crystal.", "Coordinates of k are in the reciprocal axes of the conventional cell."], "caution": "The crystal's structure or ground state is in some doubt; see the notes after the results.", "values": {"band_gap_eV": 5.01, "gap_type": "indirect", "valence_top_at": "near k = (0.07, 0.07, 0)", "conduction_bottom_at": "M", "least_direct_gap_eV": 5.16, "least_direct_gap_at": "M", "band_gap_with_spin_orbit_eV": 4.12, "least_direct_gap_with_spin_orbit_eV": 4.24}, "structure": {"cell": {"a": 6.959, "c": 6.35}, "sites": [["Cs", "1a", 0, 0, 0], ["Bi", "1b", "1/3", "2/3", 0.3186], ["Be", "1c", "2/3", "1/3", 0.5516], ["Cl", "3d", 0.0019, 0.4808, 0.0849], ["Cl", "3d", 0.3561, 0.251, 0.561]], "relaxed_in": "r²SCAN+rVV10", "starting_structure": "a calculated one from the Alexandria database"}, "ground_state": {"method": "r²SCAN+rVV10", "program": "dft", "energy_above_hull_meV_per_atom": 86, "band_gap_eV": 4.24, "band_gap_with_spin_orbit_eV": 3.36, "magnetic_order": "none"}, "notes_on_the_results": {"notes": ["The remaining notes are on the crystal's structure and ground state.", "The crystal's relaxation moved far from the starting structure.", "The crystal's strongest bonds, judged by their lengths, formed layers before its relaxation, and now form a three-dimensional network."]}, "run_times": {"this_property": ["HSE06 single point with band energies, 2 runs (9 atoms, bands at 4 k-points): 21 s (3×3×3 k-mesh) and 26 s (18 k-points) on 16 vCPUs (Intel Xeon).", "HSE06+SOC single point with band energies (9 atoms, 18 k-points, bands at 4 k-points): 3.4 min on 16 vCPUs (Intel Xeon).", "Together these used 67 vCPU-minutes."]}}